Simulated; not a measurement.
{"material": "amorphous SiO₂/largely crystalline HfO₂ with an oxide layer of 50% Tm and 50% Zr", "family": "dipole layers between amorphous silica and largely crystalline hafnia", "design": {"dopant": "Tm", "codopant": "Zr", "share": 50}, "added_cations_1e14_per_cm2": {"Tm": 3.63, "Zr": 3.63}, "method": "Learned potentials made this structure. NEP89 quenched the two films, and PET-MAD relaxed them, and then, with every mass set to 25 u, melted the middle of the stack at 5000 K, held it at 3200 K for 4.5 ps, cooled it to 1400 K in 9 ps and then to 100 K, and relaxed it. r²SCAN in our DFT code at 500 eV (PAW, Γ point, dipole correction) then relaxed it for up to 12 steps, towards 0.12 eV/Å. Atoms tagged 0 stayed where the potentials put them, and those tagged 2 moved as one body. The undoped stacks' and crystalline oxides' values were calculated beforehand in our DFT code, with the same PAW files. A threshold shift is the vacuum step of a blank, which is the same stack with a layer of HfO₂, less this stack's. The learned potential is poor for open 4f shells, so it melted Lu in place of Tm, and only the DFT relaxation tells the two apart. There Tm is trivalent, with its 4f electrons held in the core, so their levels are left out of the gap.", "check_against_measurements": "This method missed its check: for six elements, differences between mean shifts were 0.32 V off, where 0.25 was allowed and predicting no change gives 0.44. That supports a large change's direction, and not its size. The other quantities are unchecked. No measured shift was compared for Tm. No measured shift was compared for Zr.", "limits": "There is no silicon channel, gate metal or fixed charge, and the layer was put at the interface by hand. The potentials have no explicit long-range electrostatics. PET-MAD's energies favour large dipoles more than r²SCAN's do, so it probably exaggerates differences between layers. The slab's free faces can set its gap. The melt's height is fixed by an assumed volume for each oxide, which the added thickness mostly repeats.", "note": "This is one small glass. Its step scatters from glass to glass by 0.6 to 1.2 V, depending on the layer, so only the mean of many is a prediction. A state's shares are as our DFT code divides it among the atoms, and another division would give other shares.", "caution": "Some of these results are doubtful; see the notes after them.", "zero_of_the_shifts": "The blank only adds HfO₂ to HfO₂, which should shift nothing, yet its vacuum step lies 0.26 ± 0.05 V from that of the stack with no layer, for an unknown cause. So the zero of these shifts is unsure by about that much, and those from the blank were mostly more negative than the measured ones. This layer's mean shift is negative from the blank and positive from the stack with no layer, so the calculation doesn't show which way it moves a threshold.", "threshold_shift_of_all_cells_V": {"mean": -0.135, "standard_error": 0.071, "cells": 128, "mean_from_the_stack_with_no_layer": 0.13}, "r2SCAN": {"vacuum_step_hafnia_less_silica_eV": -2.027, "slab_gap_eV": 2.452, "highest_filled_state_shares": {"O": 0.92, "Si": 0.08, "Hf": 0.0, "Tm": 0.0, "Zr": 0.0}, "lowest_empty_state_shares": {"O": 0.38, "Si": 0.0, "Hf": 0.61, "Tm": 0.0, "Zr": 0.0}, "threshold_shift_V": 1.26, "largest_force_left_eV_per_angstrom": 0.089, "dopants": {"Tm": {"effective_coordination_number": 4.71, "oxygen_bond_angstrom": 2.166, "share_of_its_oxygens_on_Si": 0.39, "share_of_its_oxygens_on_Hf": 0.56}, "Zr": {"effective_coordination_number": 4.6, "oxygen_bond_angstrom": 2.048, "share_of_its_oxygens_on_Si": 0.5, "share_of_its_oxygens_on_Hf": 0.33}}, "Si_O_Si_bridges": 40, "oxygens_on_one_Si": 16, "O_O_bonds": 0}, "structure_from_the_learned_potentials": {"cell_angstrom": [10.5, 10.5, 29.0], "elements": "O Si Si O O Si Si O O Si O O O O O O Si Si O O O O O Si O O O O O Si O O Si Si Si O O O O O Si O Si O O Si O Si O O O O O O Si Si Si O Si O Si O O O O O Si Si Si O O O O O Hf O O O O O Hf O Hf O Hf O O O O Hf O O O O O Hf O Hf Hf O Hf O O Hf Hf O O O O Hf O O Hf O O Hf Hf O Hf Hf O Hf Hf O O O Hf O O O O Hf O Hf O O Hf Hf O O O O O O O Tm Tm O O O O O O O O Zr O Tm O O O Zr Tm O Zr Zr", "tags": "1000100101101101111100110000111110100111001011001001100111001011001001112222122121212212112222211222212112121122122112121111112121122112221111111111111111111111111111", "positions_angstrom": [[2.908, 1.584, 10.125], [0.858, 0.258, 6.423], [0.683, 7.931, 6.075], [0.767, 7.976, 7.706], [7.222, 4.313, 14.244], [5.648, 7.048, 6.33], [1.409, 3.101, 6.488], [6.07, 7.128, 17.9], [6.904, 7.275, 5.278], [1.865, 1.654, 11.349], [10.48, 8.722, 12.624], [8.52, 2.298, 7.951], [6.751, 5.485, 11.13], [6.388, 10.323, 11.747], [2.857, 6.079, 7.795], [2.438, 2.161, 12.754], [0.221, 4.113, 10.634], [7.557, 0.947, 11.761], [1.246, 0.146, 11.661], [2.16, 8.63, 9.735], [10.346, 3.455, 6.23], [1.143, 9.414, 5.541], [9.085, 4.57, 16.154], [10.3, 9.85, 11.472], [4.306, 6.373, 5.674], [8.108, 4.556, 6.729], [7.948, 8.412, 7.362], [8.141, 2.042, 5.478], [10.213, 9.424, 9.888], [8.079, 2.927, 9.383], [9.212, 6.6, 11.38], [1.082, 5.095, 9.616], [5.684, 5.95, 16.785], [8.178, 8.204, 5.742], [6.01, 9.112, 10.751], [1.36, 10.481, 7.946], [1.685, 6.778, 5.547], [4.2, 2.004, 7.761], [6.167, 9.663, 9.261], [2.352, 7.75, 12.294], [8.206, 0.493, 6.031], [6.148, 6.028, 7.478], [8.11, 5.356, 15.067], [6.993, 0.261, 7.126], [0.667, 2.57, 10.792], [3.066, 7.9, 10.857], [1.627, 2.932, 8.075], [8.802, 3.104, 6.554], [9.015, 0.23, 11.846], [5.395, 8.51, 7.059], [6.852, 3.969, 8.98], [7.574, 1.826, 10.414], [3.406, 6.335, 10.337], [9.749, 0.4, 6.545], [2.838, 5.842, 6.201], [3.12, 2.46, 8.741], [7.843, 6.546, 10.585], [5.76, 4.498, 17.468], [6.639, 9.308, 7.794], [1.596, 1.596, 5.855], [10.066, 3.255, 16.373], [2.412, 4.269, 5.915], [7.118, 7.967, 10.855], [7.36, 1.724, 13.165], [9.667, 7.594, 5.552], [8.064, 9.692, 5.036], [2.615, 5.388, 9.225], [0.899, 9.18, 8.796], [7.376, 5.182, 8.046], [8.169, 6.208, 9.02], [9.203, 6.352, 14.358], [3.528, 4.035, 9.496], [4.527, 6.596, 22.152], [4.197, 8.345, 23.963], [3.049, 10.095, 23.537], [7.006, 4.846, 23.917], [5.84, 1.268, 20.236], [9.45, 8.348, 23.96], [7.049, 10.099, 21.958], [3.396, 0.3, 14.909], [0.385, 1.346, 22.431], [8.968, 0.885, 19.978], [5.642, 4.845, 22.439], [0.485, 4.791, 12.074], [3.052, 3.095, 23.535], [1.754, 4.851, 23.913], [3.162, 7.241, 19.44], [7.055, 6.59, 21.956], [2.823, 3.944, 19.024], [7.373, 8.63, 16.83], [4.525, 3.096, 22.144], [4.523, 10.098, 22.153], [9.776, 6.599, 22.147], [1.752, 1.346, 23.903], [9.45, 4.851, 23.964], [2.168, 2.047, 14.755], [8.796, 9.63, 15.734], [8.305, 6.596, 23.54], [5.64, 1.348, 22.442], [9.448, 1.341, 23.959], [8.303, 3.097, 23.545], [4.618, 5.058, 12.937], [1.799, 3.1, 21.951], [9.496, 3.058, 19.732], [2.328, 2.013, 18.569], [7.055, 3.096, 21.959], [0.237, 4.821, 20.307], [9.775, 3.1, 22.155], [0.346, 8.274, 20.317], [0.34, 10.247, 19.833], [9.769, 10.096, 22.142], [7.008, 8.345, 23.909], [0.097, 10.453, 16.191], [1.799, 10.093, 21.95], [1.804, 6.595, 21.951], [7.256, 10.358, 19.849], [6.63, 6.651, 19.839], [4.194, 1.35, 23.963], [3.795, 9.049, 19.39], [3.052, 6.595, 23.538], [7.674, 2.982, 18.946], [4.765, 0.34, 16.365], [2.008, 5.631, 19.599], [6.188, 9.627, 15.496], [8.303, 5.675, 19.501], [4.338, 6.234, 15.99], [0.39, 4.85, 22.436], [10.446, 3.219, 17.976], [1.756, 8.348, 23.907], [3.778, 3.33, 14.822], [8.064, 8.35, 19.593], [8.303, 10.095, 23.539], [7.006, 1.35, 23.918], [9.626, 7.068, 19.131], [5.604, 8.544, 20.292], [4.196, 4.841, 23.958], [0.389, 8.349, 22.432], [5.638, 8.347, 22.439], [6.908, 10.251, 17.891], [2.365, 0.027, 19.336], [5.65, 4.887, 20.236], [0.716, 1.797, 20.083], [9.051, 7.442, 17.247], [10.371, 9.819, 18.062], [4.22, 9.353, 17.575], [0.256, 6.837, 16.087], [7.67, 0.82, 15.039], [1.039, 8.764, 15.59], [1.67, 1.35, 16.823], [0.843, 6.315, 18.118], [5.389, 2.856, 11.858], [9.337, 1.827, 16.026], [4.505, 8.617, 11.067], [1.405, 6.313, 14.385], [0.752, 0.616, 14.36], [0.102, 6.614, 12.789], [7.004, 6.34, 15.804], [3.268, 5.366, 14.49], [4.287, 1.806, 17.971], [9.224, 3.896, 10.032], [0.883, 3.51, 15.449], [5.647, 3.146, 13.824], [1.921, 9.427, 13.764], [5.916, 1.842, 15.476], [5.046, 4.57, 11.072], [5.751, 3.178, 19.032]]}, "structure_after_r2SCAN": {"cell_angstrom": [10.5, 10.5, 29.0], "elements": "O Si Si O O Si Si O O Si O O O O O O Si Si O O O O O Si O O O O O Si O O Si Si Si O O O O O Si O Si O O Si O Si O O O O O O Si Si Si O Si O Si O O O O O Si Si Si O O O O O Hf O O O O O Hf O Hf O Hf O O O O Hf O O O O O Hf O Hf Hf O Hf O O Hf Hf O O O O Hf O O Hf O O Hf Hf O Hf Hf O Hf Hf O O O Hf O O O O Hf O Hf O O Hf Hf O O O O O O O Tm Tm O O O O O O O O Zr O Tm O O O Zr Tm O Zr Zr", "tags": "1000100101101101111100110000111110100111001011001001100111001011001001112222122121212212112222211222212112121122122112121111112121122112221111111111111111111111111111", "positions_angstrom": [[2.91, 1.567, 10.077], [0.858, 0.258, 6.423], [0.683, 7.931, 6.075], [0.767, 7.976, 7.706], [7.178, 4.409, 14.166], [5.648, 7.048, 6.33], [1.409, 3.101, 6.488], [5.964, 7.261, 17.817], [6.904, 7.275, 5.278], [1.87, 1.674, 11.295], [10.499, 8.746, 12.591], [8.52, 2.298, 7.951], [6.744, 5.506, 11.115], [6.394, 10.327, 11.761], [2.857, 6.079, 7.795], [2.455, 2.214, 12.684], [0.206, 4.132, 10.636], [7.553, 0.966, 11.73], [1.248, 0.175, 11.635], [2.15, 8.631, 9.749], [10.346, 3.455, 6.23], [1.143, 9.414, 5.541], [9.031, 4.655, 16.078], [10.302, 9.884, 11.454], [4.306, 6.373, 5.674], [8.108, 4.556, 6.729], [7.948, 8.412, 7.362], [8.141, 2.042, 5.478], [10.205, 9.439, 9.879], [8.078, 2.927, 9.377], [9.227, 6.589, 11.337], [1.049, 5.116, 9.604], [5.638, 6.066, 16.7], [8.178, 8.204, 5.742], [6.029, 9.115, 10.757], [1.36, 10.481, 7.946], [1.685, 6.778, 5.547], [4.228, 2.086, 7.726], [6.189, 9.654, 9.268], [2.396, 7.752, 12.301], [8.206, 0.493, 6.031], [6.148, 6.028, 7.478], [8.06, 5.448, 15.0], [6.993, 0.261, 7.126], [0.668, 2.592, 10.755], [3.08, 7.901, 10.848], [1.627, 2.932, 8.075], [8.802, 3.104, 6.554], [9.018, 0.259, 11.855], [5.395, 8.51, 7.059], [6.852, 3.969, 8.98], [7.56, 1.79, 10.356], [3.387, 6.342, 10.319], [9.749, 0.4, 6.545], [2.838, 5.842, 6.201], [3.132, 2.467, 8.709], [7.84, 6.554, 10.572], [5.702, 4.628, 17.411], [6.639, 9.308, 7.794], [1.596, 1.596, 5.855], [10.03, 3.36, 16.278], [2.412, 4.269, 5.915], [7.146, 7.984, 10.884], [7.352, 1.819, 13.084], [9.667, 7.594, 5.552], [8.064, 9.692, 5.036], [2.586, 5.392, 9.218], [0.899, 9.18, 8.796], [7.376, 5.182, 8.046], [8.165, 6.219, 9.008], [9.153, 6.446, 14.303], [3.484, 4.037, 9.497], [4.352, 6.759, 22.092], [4.022, 8.508, 23.903], [2.874, 10.259, 23.477], [6.831, 5.009, 23.856], [5.726, 1.423, 20.176], [9.275, 8.512, 23.9], [6.874, 10.262, 21.897], [3.381, 0.403, 14.861], [0.21, 1.509, 22.37], [8.879, 0.997, 19.87], [5.466, 5.008, 22.378], [0.506, 4.804, 12.079], [2.876, 3.258, 23.474], [1.579, 5.014, 23.853], [3.058, 7.362, 19.365], [6.88, 6.753, 21.895], [2.713, 4.075, 18.965], [7.318, 8.756, 16.808], [4.35, 3.259, 22.084], [4.348, 10.262, 22.092], [9.601, 6.762, 22.087], [1.577, 1.509, 23.843], [9.274, 5.014, 23.903], [2.147, 2.129, 14.673], [8.77, 9.734, 15.74], [8.13, 6.759, 23.48], [5.465, 1.511, 22.381], [9.272, 1.505, 23.898], [8.128, 3.26, 23.485], [4.608, 5.052, 12.849], [1.624, 3.263, 21.89], [9.435, 3.197, 19.629], [2.28, 2.133, 18.499], [6.88, 3.259, 21.898], [0.089, 4.994, 20.236], [9.6, 3.263, 22.094], [0.198, 8.43, 20.281], [0.267, 10.395, 19.774], [9.594, 10.259, 22.082], [6.833, 8.509, 23.848], [0.077, 10.568, 16.141], [1.624, 10.256, 21.89], [1.629, 6.758, 21.89], [7.144, 10.508, 19.796], [6.491, 6.792, 19.772], [4.019, 1.513, 23.902], [3.693, 9.167, 19.27], [2.876, 6.758, 23.478], [7.592, 3.12, 18.91], [4.755, 0.459, 16.311], [1.906, 5.755, 19.562], [6.162, 9.722, 15.444], [8.151, 5.815, 19.462], [4.315, 6.322, 15.854], [0.215, 5.013, 22.376], [10.386, 3.348, 17.884], [1.581, 8.511, 23.847], [3.743, 3.417, 14.766], [7.934, 8.493, 19.525], [8.128, 10.258, 23.479], [6.83, 1.513, 23.858], [9.508, 7.182, 19.117], [5.464, 8.702, 20.222], [4.021, 5.005, 23.897], [0.214, 8.512, 22.372], [5.462, 8.51, 22.378], [6.773, 10.387, 17.839], [2.306, 0.177, 19.301], [5.503, 5.045, 20.175], [0.622, 1.947, 20.008], [8.959, 7.539, 17.239], [10.386, 9.906, 18.004], [4.104, 9.459, 17.461], [0.184, 6.978, 16.073], [7.656, 0.896, 14.95], [1.015, 8.878, 15.573], [1.633, 1.46, 16.76], [0.744, 6.452, 18.1], [5.372, 2.871, 11.787], [9.319, 1.922, 15.946], [4.521, 8.613, 11.045], [1.345, 6.435, 14.386], [0.75, 0.676, 14.295], [0.078, 6.639, 12.766], [6.977, 6.44, 15.754], [3.211, 5.454, 14.36], [4.232, 1.942, 17.901], [9.198, 3.898, 10.063], [0.845, 3.594, 15.347], [5.606, 3.23, 13.748], [1.922, 9.46, 13.742], [5.903, 1.934, 15.4], [5.05, 4.568, 10.978], [5.669, 3.324, 18.982]]}, "notes_on_the_results": {"known_limit": "Where our DFT code holds a lanthanide's 4f shell in the core, it uses pslibrary's PAW files with an added f projector. That projector was set by agreement with VASP, so a repeat in VASP isn't wholly independent. "}, "run_times": ["melt and quench of 2 cells with the learned potential PET-MAD, 64 runs (166 atoms): 2,627 to 6,850 s each on 4 vCPUs (AMD EPYC, Intel Xeon).", "r²SCAN relaxation in our DFT code, 128 runs (166 atoms): 137 to 1,995 s each on 16 vCPUs (AMD EPYC, Intel Xeon).", "HSE06 single point in our DFT code, 4 runs (166 atoms): 693 to 1,357 s each on 16 vCPUs (AMD EPYC, Intel Xeon)."]}